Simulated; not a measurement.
{"formula": "CrWO4", "space_group": "P2_1/c", "property": "orbital make-up of the electronic states", "method": {"name": "r²SCAN+U (U = 1 eV on Cr and 3 eV on W), with Löwdin's projections of the states", "program": "our DFT code", "known_error": "In our tests on eleven compounds of Cr to Ni, VASP's U, which acts on other orbitals than our DFT code's, gave the d states 1 to 9 points more of the valence edge, in one made the lowest empty state another band's, and moved the d states' centre up by up to 0.4 eV and the anion's p down by up to 0.6 in the five where those were compared, while another choice of orbitals often changes a share by 10 to 60% of itself."}, "notes": ["Our DFT code projects the states on free atoms' orbitals, made orthogonal by Löwdin's method, and our own script averages over energy, so counts and shares are approximate.", "A shell's centre is the mean energy of the middle 80% of its filled states, over all its element's atoms, and its marks are the means around their 10% and 90% points. Its count includes its share of the bonds, so a formally empty shell has one too.", "What a shell has below the lowest energy that is counted, as in the 2s bands of N, O and F, is left out, so its count can be short.", "Energies are from the valence-band top, and states are counted down to −12 eV. A shell may have gaps between its marks, so its centre is a mean and needn't be a level. Weight in a distant band can pull a mark far out, and the centre too.", "The U lowers the filled states of the shell that it acts on and raises the empty ones, so these figures depend on its size.", "The shares of the highest filled and the lowest empty state are means over any states that are degenerate with them. Those within 0.3 eV can differ, since a flatter band nearby can outweigh that state.", "The rest of the states lies in shells that aren't named, such as most elements' outer s, or in no orbital, as between the atoms. Most metals' empty p shells aren't projected on, so their neighbours' counts and shares take in part of that weight.", "These states are calculated without spin–orbit coupling, which would split W 5d.", "The remaining notes are on the crystal's structure and ground state.", "The gap in r²SCAN+U may be too narrow, but a U on Mo or W can also open a gap in a crystal that is really a metal.", "The magnetic orders were compared without spin–orbit coupling, which is strong on W, and can change which is lowest.", "r²SCAN+U can choose the wrong magnetic order, or give one to a crystal that really has none."], "caution": "The crystal's structure or ground state is in some doubt; see the notes after the results.", "values": {"filled_shells": {"Cr 3d": {"electrons_per_atom": 4.0, "centre_eV": -2.81, "lower_mark_eV": -6.1, "upper_mark_eV": -0.8}, "W 5d": {"electrons_per_atom": 3.2, "centre_eV": -4.99, "lower_mark_eV": -7.8, "upper_mark_eV": -0.5}, "O 2p": {"electrons_per_atom": 4.9, "centre_eV": -4.47, "lower_mark_eV": -7.1, "upper_mark_eV": -2.1}}, "shares_within_0.3_eV_of_the_valence_band_top_percent": {"W 5d": 45, "O 2p": 39, "Cr 3d": 12, "the rest": 4}, "shares_within_0.3_eV_of_the_conduction_band_bottom_percent": {"W 5d": 83, "O 2p": 8, "Cr 3d": 7, "the rest": 2}, "shares_of_the_highest_filled_state_percent": {"W 5d": 47, "O 2p": 43, "Cr 3d": 6, "the rest": 3}, "shares_of_the_lowest_empty_state_percent": {"W 5d": 87, "Cr 3d": 9, "O 2p": 2, "the rest": 1}, "other_spins_edge_below_the_valence_band_top_eV": 1.57, "other_spins_edge_above_the_conduction_band_bottom_eV": 0.91, "top_and_bottom_have_opposite_spins": false}, "structure": {"cell": {"a": 5.51, "b": 4.559, "c": 5.533, "beta": 112.28}, "sites": [["Cr", "2a", 0, 0, 0], ["W", "2d", 0.5, 0, 0.5], ["O", "4e", 0.1564, 0.1909, 0.3491], ["O", "4e", 0.3494, 0.6994, 0.6507]], "relaxed_in": "r²SCAN+U (U = 1 eV on Cr and 3 eV on W)", "starting_structure": "a calculated one from the Alexandria database"}, "ground_state": {"method": "r²SCAN+U", "program": "our DFT code", "energy_above_hull_meV_per_atom": 34, "magnetic_order": "ferromagnetic"}, "notes_on_the_results": {"notes": ["The remaining notes are on the crystal's structure and ground state.", "The crystal lies 34 meV per atom above another structure of this formula, one from the Materials Project in space group Cmmm.", "The electrons with a U may settle in several states, and this is the lowest that a search found in this cell."]}, "run_times": {"this_property": ["Our DFT code, r²SCAN+U single point with density of states (12 atoms, 252 k-points, 1,452-point k-mesh for the density of states, spin-polarised): 63 s on 16 vCPUs (AMD EPYC)."]}}